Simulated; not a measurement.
{"formula": "Sr2Rh4ZnGa3", "space_group": "P-4m2", "property": "electric field gradients and quadrupole couplings", "method": {"name": "r²SCAN", "program": "dft", "known_error": "In our tests on 74 crystals, 83 quadrupole couplings of various elements lay typically 10% from the measured ones, and within 25% four times in five, though small ones can be far off."}, "notes": ["The gradients are for atoms at rest. Vzz is the tensor's principal value of largest size. A coupling is the size of eQVzz/h, for the isotope's tabulated quadrupole moment Q (Stone, IAEA, INDC(NDS)-0833, 2021). A site's number counts its element's sites in the structure's order."], "caution": "Some of these results are doubtful; see the notes after them.", "structure": {"cell": {"a": 4.353, "c": 9.97}, "sites": [["Sr", "2g", 0, 0.5, 0.2429], ["Rh", "1a", 0, 0, 0], ["Rh", "1b", 0.5, 0.5, 0], ["Rh", "2g", 0, 0.5, 0.6238], ["Zn", "1c", 0.5, 0.5, 0.5], ["Ga", "1d", 0, 0, 0.5], ["Ga", "2g", 0, 0.5, 0.8786]], "relaxed_in": "r²SCAN", "starting_structure": "a calculated one from the Alexandria database"}, "values": {"sites": {"Sr": {"Vzz_1e21_V_per_m2": -0.83, "asymmetry": 0.07, "isotope": "87Sr", "quadrupole_coupling_size_MHz": 6.15, "highest_NQR_line_MHz": 1.02}, "Rh1": {"Vzz_1e21_V_per_m2": 7.47, "asymmetry": 0.0}, "Rh2": {"Vzz_1e21_V_per_m2": 7.15, "asymmetry": 0.0}, "Rh3": {"Vzz_1e21_V_per_m2": 3.27, "asymmetry": 0.89}, "Zn": {"Vzz_1e21_V_per_m2": 1.17, "asymmetry": 0.0, "isotope": "67Zn", "quadrupole_coupling_size_MHz": 3.45, "highest_NQR_line_MHz": 1.03}, "Ga1": {"Vzz_1e21_V_per_m2": 0.06, "asymmetry": 0.0, "Vzz_axis": "along c", "isotope": "69Ga", "quadrupole_coupling_size_MHz": 0.238, "highest_NQR_line_MHz": 0.119}, "Ga2": {"Vzz_1e21_V_per_m2": -2.47, "asymmetry": 0.03, "Vzz_axis": "along c (towards a neighbouring Rh)", "isotope": "69Ga", "quadrupole_coupling_size_MHz": 10.2, "highest_NQR_line_MHz": 5.12}}}, "ground_state": {"method": "r²SCAN", "program": "dft", "energy_above_hull_meV_per_atom": 20, "magnetic_order": "none"}, "notes_on_the_results": {"notes": ["At Ga1, a coarser mesh of k-points changes the gradient by 30%.", "By Löwdin's projections, Ga1's p orbital along the axis of Vzz holds 0.73 electrons, and the two across it 0.74 each on average; Ga2's p orbital along the axis of Vzz holds 0.77 electrons, and the two across it 0.69 each on average. These counts move charge from anions to cations, so they compare only between sites with like neighbours, and to about 0.03 electron. In our tests an imbalance of under 0.2 electron followed the gradient poorly.", "At Sr, Rh1, Rh2, Rh3 and Zn, a coarser mesh of k-points may change the gradient by up to a quarter, or by 0.04 × 10²¹ V/m² where it is small.", "Where the asymmetry is near 1, Vzz's sign and axis say little."]}, "run_times": {"this_property": ["r²SCAN single point with electric field gradients (10 atoms, 2,028 k-points): 26 s on 16 vCPUs (AMD EPYC).", "r²SCAN single point with electric field gradients (10 atoms, 968 k-points): 52 s on 4 vCPUs (AMD EPYC).", "r²SCAN single point (10 atoms, 486 k-points): 51 s on 4 vCPUs (AMD EPYC).", "Together these used 14 vCPU-minutes."]}}